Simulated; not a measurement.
{"formula": "Ba2MgMoO6", "space_group": "Fm-3m", "property": "phonon spectrum", "method": {"name": "harmonic phonons by finite displacements in r²SCAN", "program": "The DFT code for the forces and phonopy 4.13 for the interpolation, with our own scripts for the force constants and sums", "known_error": "In our tests of r²SCAN on insulators without moments, the highest optical frequency at Γ, without any longitudinal shift, was typically 1.3% from the measured one (91 crystals) and the entropy at 298 K 1.2% (62), with nine in ten within about 6 and 4%, but one soft polar mode was 30% too low."}, "notes": ["The force constants are from frozen waves at 6 distinct wavevectors, on a superlattice that is at least 16 Å across.", "The LO–TO splitting is from Born charges and ε∞ found by perturbation theory with r²SCAN.", "The sums over the modes are given whether or not the crystal survives to each temperature, and leave out anharmonicity and thermal expansion.", "An instability between the calculated wavevectors could be missed, as could a weak one to a uniform strain.", "The Debye temperature is that of a Debye spectrum with the same mean frequency, and can lie far from the usual one, which rests on the sound waves.", "The dispersion's lines are in the reciprocal axes of the conventional cell, and run from Γ up to the wave that doubles the primitive cell. A point with * is interpolated, which is least sure for the lowest branches, and can make a real mode imaginary. At ζ = 0 the longitudinal modes have their shift for that direction.", "The remaining notes are on the crystal's structure and ground state.", "The gap in r²SCAN is typically 20 to 30% too narrow, by our tests."], "structure": {"cell": {"a": 8.098}, "sites": [["Ba", "8c", 0.25, 0.25, 0.25], ["Mg", "4a", 0, 0, 0], ["Mo", "4b", 0.5, 0.5, 0.5], ["O", "24e", 0.2618, 0, 0]], "relaxed_in": "r²SCAN", "starting_structure": "a calculated one from the Materials Cloud three-dimensional crystals database, as copied in the data set Massive Atomic Diversity"}, "values": {"has_imaginary_modes": false, "highest_frequency_cm-1": 779, "optical_frequencies_at_gamma_cm-1": [122, 122, 122, 145, 145, 145, 148, 148, 148, 266, 266, 266, 286, 286, 286, 360, 360, 360, 438, 438, 438, 511, 511, 579, 579, 579, 779], "frequencies_at_zone_boundary_cm-1": {"L": [85, 85, 96, 103, 103, 122, 161, 161, 198, 201, 201, 206, 236, 306, 306, 307, 307, 313, 370, 370, 418, 418, 456, 485, 500, 500, 575, 575, 723, 768], "X": [93, 93, 96, 97, 97, 149, 160, 160, 167, 186, 262, 262, 263, 263, 268, 288, 288, 304, 400, 400, 408, 408, 454, 474, 520, 567, 567, 610, 671, 760]}, "dispersion_cm-1": {"(ζ, 0, 0)": {"ζ = 0": [0, 0, 0, 122, 122, 122, 145, 145, 145, 148, 148, 172, 266, 266, 266, 286, 286, 346, 360, 360, 438, 438, 438, 470, 511, 511, 579, 579, 703, 779], "ζ = 1/2": [69, 69, 107, 110, 110, 110, 154, 154, 157, 195, 195, 198, 280, 280, 284, 284, 287, 295, 376, 376, 427, 427, 456, 457, 516, 558, 573, 573, 695, 772], "ζ = 1": [93, 93, 96, 97, 97, 149, 160, 160, 167, 186, 262, 262, 263, 263, 268, 288, 288, 304, 400, 400, 408, 408, 454, 474, 520, 567, 567, 610, 671, 760]}, "(ζ, ζ, 0)": {"ζ = 0": [0, 0, 0, 122, 122, 122, 145, 145, 145, 148, 148, 172, 266, 266, 266, 286, 286, 346, 360, 360, 438, 438, 438, 470, 511, 511, 579, 579, 703, 779], "ζ = 1/2": [76, 84, 98, 104, 110, 125, 163, 168, 195, 196, 199, 205, 255, 287, 289, 294, 307, 335, 365, 384, 413, 422, 459, 466, 499, 544, 576, 579, 707, 767], "ζ = 1": [93, 93, 96, 97, 97, 149, 160, 160, 167, 186, 262, 262, 263, 263, 268, 288, 288, 304, 400, 400, 408, 408, 454, 474, 520, 567, 567, 610, 671, 760]}, "(ζ, ζ, ζ)": {"ζ = 0": [0, 0, 0, 122, 122, 122, 145, 145, 145, 148, 148, 172, 266, 266, 266, 286, 286, 346, 360, 360, 438, 438, 438, 470, 511, 511, 579, 579, 703, 779], "ζ = 1/4*": [57, 57, 99, 108, 115, 115, 157, 157, 168, 175, 175, 177, 256, 285, 285, 300, 300, 333, 359, 359, 431, 431, 446, 477, 514, 514, 572, 572, 712, 775], "ζ = 1/2": [85, 85, 96, 103, 103, 122, 161, 161, 198, 201, 201, 206, 236, 306, 306, 307, 307, 313, 370, 370, 418, 418, 456, 485, 500, 500, 575, 575, 723, 768]}}, "density_of_states": {"bin_width_cm-1": 40, "percent_of_modes": [0, 2, 15, 4, 13, 5, 7, 12, 3, 6, 7, 7, 4, 2, 7, 0, 0, 3, 0, 3]}, "mean_frequency_cm-1": 322, "mean_frequency_by_element_cm-1": {"Ba": 111, "Mg": 300, "Mo": 273, "O": 404}, "debye_temperature_of_the_mean_frequency_K": 618, "widest_gap_cm-1": 61, "branch_groups": [{"branches": 24, "range_cm-1": [0, 485], "kinetic_energy_percent": {"O": 52, "Ba": 25, "Mg": 12, "Mo": 11}}, {"branches": 4, "range_cm-1": [497, 610], "kinetic_energy_percent": {"O": 93}}, {"branches": 1, "range_cm-1": [671, 723], "kinetic_energy_percent": {"O": 89}}, {"branches": 1, "range_cm-1": [760, 779], "kinetic_energy_percent": {"O": 99}}], "zero_point_energy_meV_per_atom": 59.9, "vibrational_free_energy_meV_per_atom": {"50 K": 60, "100 K": 58, "200 K": 47, "298 K": 29, "600 K": -65, "1000 K": -246}, "vibrational_entropy_J_per_K_mol_atoms": {"50 K": 1.5, "100 K": 5.6, "200 K": 14.4, "298 K": 21.6, "600 K": 37.0, "1000 K": 49.2}, "isochoric_heat_capacity_J_per_K_mol_atoms": {"50 K": 3.5, "100 K": 9.0, "200 K": 16.3, "298 K": 19.9, "600 K": 23.4, "1000 K": 24.4}, "isochoric_specific_heat_at_298_K_J_per_g_K": 0.406, "mean_on_site_force_constant_N_per_m": {"Ba": 117, "Mg": 137, "Mo": 562, "O": 182}, "rms_displacement_along_one_axis_at_298_K_Å": {"Ba": 0.075, "Mg": 0.072, "Mo": 0.055, "O": 0.081}, "rms_displacement_along_one_axis_at_0_K_Å": {"Ba": 0.035, "Mg": 0.05, "Mo": 0.03, "O": 0.057}}, "measured": ["Measured: highest zone-centre phonon 779 cm⁻¹ (powder, Raman)."], "ground_state": {"method": "r²SCAN", "program": "dft", "energy_above_hull_meV_per_atom": 0, "magnetic_order": "none"}, "notes_on_the_results": {"notes": ["The optical frequencies at Γ are without the shift of the longitudinal modes, which takes none above the highest.", "The zone's boundary is listed only where a wave doubles the cell. The softest mode there has 79% of its kinetic energy on Ba and 15% on Mo, and moves the atoms mostly across the wavevector. Ba moves furthest."]}, "run_times": {"this_property": ["r²SCAN single point, 5 runs (10 atoms, 128 k-points): 6 to 17 s each on 4 vCPUs (AMD EPYC), summing to 69 s.", "r²SCAN single point, 20 runs: from 9 s (20 atoms, 64 k-points) to 29 s (40 atoms, 32 k-points) on 16 vCPUs (AMD EPYC), summing to 6.4 min.", "r²SCAN DFPT permittivity and Born charges with their ground state (10 atoms, 5×5×5 k-mesh, further k-points of its own for the field's response): 12 s on 4 vCPUs (AMD EPYC).", "phonopy, phonon spectrum and thermal properties from given force constants (10 atoms): 2 s on 4 vCPUs (Intel Xeon).", "phonopy, phonon density of states from given force constants (10 atoms): 2 s on 4 vCPUs (Intel Xeon).", "phonopy, phonon dispersion from given force constants (10 atoms): 2 s on 4 vCPUs (Intel Xeon).", "Together these used 1.8 vCPU-hours."]}}